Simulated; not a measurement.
{"formula": "Cs3La2NpS6", "space_group": "C2/m", "property": "orbital make-up of the electronic states", "method": {"name": "r²SCAN+rVV10, with Löwdin's projections of the states", "program": "our DFT code", "known_error": "In our tests on 61 crystals, our DFT code and VASP agreed within 0.05 eV on a centre and 1 point on a share nine times in ten, but another choice of orbitals often changes a share by 10 to 60% of itself, and typically moves a centre by 0.1 eV, or by 0.3 for an early metal's d and 0.7 for a metal's p."}, "notes": ["Our DFT code projects the states on free atoms' orbitals, made orthogonal by Löwdin's method, and our own script averages over energy, so counts and shares are approximate.", "A shell's centre is the mean energy of the middle 80% of its filled states, over all its element's atoms, and its marks are the means around their 10% and 90% points. Its count includes its share of the bonds, so a formally empty shell has one too.", "Energies are from the valence-band top, and states are counted down to −12 eV, or −17 for Cs 5p, La 5d, Np 6d and S 3p. A shell may have gaps between its marks, so its centre is a mean and needn't be a level. Weight in a distant band can pull a mark far out, and the centre too.", "In reality the 5f states of Np are much changed by spin–orbit coupling and by correlation, which are left out, so their figures are only a rough guide.", "The shares of the highest filled and the lowest empty state are means over any states that are degenerate with them. Those within 0.3 eV can differ, since a flatter band nearby can outweigh that state.", "The rest of the states lies in shells that aren't named, such as most elements' outer s, or in no orbital, as between the atoms. Most metals' empty p shells aren't projected on, so their neighbours' counts and shares take in part of that weight.", "The empty d shell of Cs isn't projected on, so the other atoms' shares take in part of that weight.", "The d shells of La and Np are wide enough to take in part of the neighbours' states, so their weight in the filled states can be too high.", "The f shell of La is empty in the free atom, so its count is mixed in from other states, and its weight in the filled states depends much on the projection.", "These states are calculated without spin–orbit coupling, which would split Cs 5p.", "The remaining notes are on the crystal's structure and ground state.", "A partly filled 5f shell has several states in r²SCAN, and a calculation can end in one that is up to 0.1 eV per atom above the lowest, with another gap and another ranking of the magnetic orders.", "The ground state's moments on neptunium are the spins alone, without the orbital moments that spin–orbit coupling brings. The real moments on neptunium, and their order, may be quite different, or they may vanish.", "r²SCAN puts the filled 5f levels of neptunium too high and the empty ones too low, so the real gap may be much wider than r²SCAN's.", "With spin–orbit coupling a gap in r²SCAN+rVV10 is usually too narrow, so it needn't be nearer the real one than the gap without.", "r²SCAN+rVV10 can choose the wrong magnetic order, or give one to a crystal that really has none."], "caution": "The crystal's structure or ground state is in some doubt; see the notes after the results.", "values": {"filled_shells": {"Cs 5p": {"electrons_per_atom": 6.0, "centre_eV": -9.2, "lower_mark_eV": -9.6, "upper_mark_eV": -9.0}, "La 5d": {"electrons_per_atom": 1.7, "centre_eV": null, "lower_mark_eV": null, "upper_mark_eV": -2.2}, "La 4f": {"electrons_per_atom": 0.2, "centre_eV": -2.11, "lower_mark_eV": -3.1, "upper_mark_eV": -1.3}, "Np 6d": {"electrons_per_atom": 1.9, "centre_eV": null, "lower_mark_eV": null, "upper_mark_eV": -2.4}, "Np 5f": {"electrons_per_atom": 4.2, "centre_eV": -0.24, "lower_mark_eV": -1.8, "upper_mark_eV": 0.0}, "S 3p": {"electrons_per_atom": 4.9, "centre_eV": -2.57, "lower_mark_eV": -3.5, "upper_mark_eV": -1.9}}, "shares_within_0.3_eV_of_the_valence_band_top_percent": {"Np 5f": 88, "S 3p": 7, "La 5d": 3, "La 4f": 1, "the rest": 1}, "shares_within_0.3_eV_of_the_conduction_band_bottom_percent": {"La 5d": 43, "Np 6d": 17, "S 3p": 6, "La 4f": 2, "Np 5f": 1, "the rest": 31}, "shares_of_the_highest_filled_state_percent": {"Np 5f": 81, "S 3p": 13, "La 5d": 2, "La 4f": 2, "the rest": 2}, "shares_of_the_lowest_empty_state_percent": {"La 5d": 44, "Np 6d": 18, "S 3p": 5, "the rest": 33}}, "structure": {"cell": {"a": 7.393, "b": 12.809, "c": 8.403, "beta": 107.02}, "sites": [["Cs", "2a", 0, 0, 0], ["Cs", "4g", 0, 0.3321, 0], ["La", "4h", 0, 0.1661, 0.5], ["Np", "2d", 0, 0.5, 0.5], ["S", "4i", 0.236, 0, 0.689], ["S", "8j", 0.2265, 0.3366, 0.688]], "relaxed_in": "r²SCAN+rVV10", "starting_structure": "a calculated one from the Alexandria database"}, "ground_state": {"method": "r²SCAN+rVV10", "program": "our DFT code", "energy_above_hull_meV_per_atom": 2, "magnetic_order": "antiferromagnetic", "kind_of_order_is_decided_in_this_method": false}, "notes_on_the_results": {"notes": ["Part of La 5d lies far down, among the s bands, which pull its lower mark down to −12.2 eV, and can pull its centre too, which comes out at −3.87 eV, so neither is given as a value.", "Part of Np 6d lies far down, among the s bands, which pull its lower mark down to −12.4 eV, and can pull its centre too, which comes out at −4.36 eV, so neither is given as a value.", "The highest energy at which Cs 5p holds most of the states is −8.86 eV, and the next band begins 4.85 eV above that.", "The remaining notes are on the crystal's structure and ground state.", "The magnetic order is undecided, since the orders that were compared may have ended in different structures or states."]}, "run_times": {"this_property": ["Our DFT code, r²SCAN+rVV10 single point with density of states (24 atoms, 36 k-points, 280-point k-mesh for the density of states, spin-polarised): 24 min on 16 vCPUs (Intel Xeon)."]}}